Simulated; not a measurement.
{"compound": "Ti(C14H18)(Me)2", "formula": "C16H24Ti", "g_per_mol": 264.2, "ligands_with_charges_guessed_from_their_bond_lengths": {"C14H18": "CC1=C(C)C2=C(C)C(C)=C(C)C2=C1C, bound by 8 C", "Me": "[CH3-], bound by 1 C"}, "crystal": "The start is a measured structure (at 150 K, Robert T. Cooper et al., 2015, doi:10.1039/C5cc04094A; COD 7117480). As it's used here, it's in P2_1/c and is made of molecules, with 4 C16H24Ti in a primitive cell.", "method": "Plane-wave PAW DFT in VASP 6.6.1, at 520 eV, without spin–orbit coupling. rev-vdW-DF2 relaxed the crystal, with its cell and in its starting symmetry unless a mode at Γ proved clearly unstable, and the free molecule. r²SCAN-D4, r²SCAN+rVV10 and, in all but the dearest crystals, PBE0-D4 are single points on those structures. The compound is taken to stay this crystal and to evaporate whole: melting, other crystal forms, the loss of a ligand and decomposition weren't calculated, so a value doesn't show that it can be sublimed. Each molecule is in a cube that keeps it over 9 Å from its images, with a dipole correction. The crystal's k-mesh is 2×2×1 for its energies, in a primitive cell of 9.4×10.0×15.4 Å, and repeats over at least 10.5 Å for its relaxation. PBE0's exact exchange is cut off at 7 Å in both phases. No larger or smaller molecule was tried in the vapour. Its vibrations weren't calculated, so it has no vapour pressure, and the crystal's stability is untested.", "known_errors": ["In a check against measurements, rev-vdW-DF2 met our marks for enthalpies and temperatures, but missed our mark for changes between like compounds. They're mostly halides, carbonyls, cyclopentadienyls and β-diketonates, with no amide or alkoxide. Some vibrations, single points and gases' shapes were redone after its first scores.", "On 69 measured crystals the enthalpy's mean error was 13% in rev-vdW-DF2, 13% in r²SCAN-D4, 19% in r²SCAN+rVV10 and 11% in PBE0-D4, with biases of +8%, +3%, +17% and +3%. Part of that is the measurements', as two of one compound differ by 13% on average, in the 39 that have several. In rev-vdW-DF2 the change between 92 like pairs was off by 14 kJ/mol (81% of its mean size), with the right sign in 40 of the 53 changes of 10 kJ/mol or more.", "On 29, the kelvins at which a measured pressure is reached were off by 8%, 12%, 8% and 12%, in that order of methods, and the pressures by a mean 1.0, 1.6, 1.0 and 1.7 powers of ten. For the 16 metal-organics, hypothetical packings included, log10 of the calculated pressure over the measured one averaged +1.2, +1.9, +0.1 and +2.4, and 9 M(acac)3's entropies of sublimation were 12 to 20% too high, which r²SCAN+rVV10's high enthalpies offset.", "Hypothetical packings were off by 24% in 25 enthalpies and 15% in 6 temperatures, in rev-vdW-DF2. The worst temperature, ZrBr4's, was off by -44%.", "A second DFT program, our DFT code, repeated 44 early crystals' static energies on the same structures. It differed by a mean 1.5% in r²SCAN+rVV10, but was always lower in rev-vdW-DF2: by 4 to 7% for compounds with carbon, and by up to 18% for halides.", "In small crystals, 680 eV (six tested) or finer grids (five) moved the static energies by 0.6% at most. Another 3 Å on the least vacuum and the mesh's least repeat (eleven) moved them by up to 0.3%, or 2% in SbI3. A larger cell for the vibrations moved six crystals' entropies by up to 1.6%, and their lowest optical modes by up to 7%, but in 39 whose first cell had forces of over 0.04 eV/Å it moved the entropy by up to 6%, and in 17 of those a low mode by 10 to 58%. ", "For a random 30 early molecules of over 35 atoms, a longer search of the gas's shapes, from another seed, gained at most 0.6 kJ/mol (0.3% of the static energy). "], "spin": {"net_unpaired_electrons": "0", "about": "No other spin of the crystal's own molecule was calculated."}, "sublimation": [{"change": "Ti(C14H18)(Me)2, crystal → Ti(C14H18)(Me)2, gas", "static_energy_kJ_per_mol": {"rev-vdW-DF2": 106.7, "r²SCAN-D4": 94.2, "r²SCAN+rVV10": 110.9, "PBE0-D4": 88.3, "range": "22.6 kJ/mol, 23% of their mean size"}, "enthalpy_at_298_K_kJ_per_mol_guessed_as_2RT_less": {"rev-vdW-DF2": 101.8, "r²SCAN-D4": 89.2, "r²SCAN+rVV10": 105.9, "PBE0-D4": 83.4, "range": "22.5 kJ/mol, 24% of their mean size"}}], "parts_of_the_first_static_energy_kJ_per_mol": {"parting_the_rigid_molecules_in_rev-vdW-DF2": 109.6, "their_relaxing_in_the_gas_in_rev-vdW-DF2": -2.9, "the_D4_term_of_r²SCAN-D4": 60.4, "the_D4_term_of_PBE0-D4": 97.1}, "in_rev-vdW-DF2": {"mean_bonds_Å": {"measured": {"Ti–C": 2.284}, "relaxed_crystal": {"Ti–C": 2.283}, "gas": {"Ti–C": 2.287}}, "crystal": {"density_g_per_cm3": 1.218, "short_contacts_between_molecules_Å": {"C···H": 2.61, "H···H": 2.28, "C···C": 3.55}, "space_group": "P2_1/c", "hall_symbol": "-P 2ybc", "cell_Å_and_degrees": [9.424, 9.972, 17.139, 90.0, 116.565, 90.0], "fractional_sites": "Ti 0.2649 0.1520 0.5944; C 0.6831 0.1636 0.7291; C 0.8753 0.2985 0.4851; C 0.5515 0.3115 0.5505; C 0.4551 0.2099 0.8175; C 0.1244 0.3695 0.4195; C 0.0361 0.2805 0.6909; C 0.2809 0.0599 0.4860; C 0.2114 0.9984 0.6630; C 0.5297 0.2393 0.6896; C 0.0480 0.3182 0.5439; C 0.4664 0.3013 0.6059; C 0.4238 0.2551 0.7280; C 0.1631 0.3475 0.5135; C 0.1213 0.3059 0.6366; C 0.3150 0.3590 0.5898; C 0.2890 0.3311 0.6669; H 0.6884 0.0930 0.7797; H 0.7012 0.1059 0.6793; H 0.7837 0.2340 0.7595; H 0.8555 0.2685 0.4193; H 0.8231 0.2210 0.5100; H 0.8085 0.3923 0.4782; H 0.4725 0.3434 0.4837; H 0.6052 0.2151 0.5467; H 0.6487 0.3858 0.5781; H 0.3453 0.2080 0.8251; H 0.5085 0.1089 0.8328; H 0.5377 0.2792 0.8676; H 0.2317 0.3909 0.4116; H 0.0665 0.2811 0.3791; H 0.0425 0.4551 0.3921; H 0.9178 0.2375 0.6514; H 0.1008 0.2108 0.7449; H 0.0194 0.3747 0.7200; H 0.3094 0.1210 0.4413; H 0.1670 0.0076 0.4466; H 0.3751 0.9826 0.5150; H 0.3089 0.9245 0.6802; H 0.1998 0.0202 0.7229; H 0.0997 0.9502 0.6158"}, "gas": {"Ti(C14H18)(Me)2": {"search": "The learned potential OrbMol-v2 relaxed 24 shaken starts, with any groups turned, and no other isomer tried. DFT relaxed the shape that it has in the crystal's start, and the potential's lowest. They ended within 0.3 kJ/mol.", "ligand_atoms_at_bonding_distance": "Ti has 10 C", "dipole_D": 1.23, "structure_Å": "Ti 0.538 -0.335 -0.598; C -2.410 0.627 -2.481; C 2.377 -0.607 2.518; C -2.619 -1.795 -0.481; C -0.621 2.888 -1.281; C -0.137 -2.415 2.124; C 1.881 2.254 1.302; C 0.676 -2.372 -1.186; C 1.970 0.725 -1.755; C -1.707 0.538 -1.162; C 1.135 -0.182 1.798; C -1.777 -0.575 -0.273; C -0.865 1.559 -0.633; C 0.002 -1.022 1.592; C 0.926 1.105 1.219; C -0.984 -0.234 0.888; C -0.408 1.101 0.659; H -1.865 1.269 -3.188; H -2.540 -0.361 -2.944; H -3.417 1.062 -2.353; H 2.543 -1.690 2.436; H 3.270 -0.093 2.133; H 2.301 -0.368 3.593; H -2.205 -2.674 0.028; H -2.710 -2.047 -1.548; H -3.641 -1.639 -0.092; H 0.190 3.437 -0.788; H -0.354 2.786 -2.344; H -1.525 3.522 -1.228; H -1.009 -2.927 1.698; H 0.749 -3.031 1.906; H -0.269 -2.406 3.221; H 2.927 1.912 1.307; H 1.769 2.946 0.457; H 1.720 2.835 2.228; H 0.028 -3.143 -0.745; H 1.729 -2.668 -0.995; H 0.527 -2.392 -2.285; H 2.947 0.230 -1.576; H 1.700 0.534 -2.815; H 2.116 1.808 -1.638"}}}, "run_times": ["r²SCAN single point on a molecule, to choose its spin, in VASP (41 atoms): 628 s on 16 vCPUs (AMD EPYC).", "rev-vdW-DF2 relaxation of a crystal and its cell in VASP (164 atoms): 1,553 s on 16 vCPUs (Intel Xeon).", "single points on a crystal, up to r²SCAN+rVV10, in VASP (164 atoms): 530 s on 16 vCPUs (AMD EPYC).", "single points on a crystal, up to PBE0, in VASP (164 atoms): 2,901 s on 16 vCPUs (Intel Xeon).", "rev-vdW-DF2 single point on a molecule in its crystal's shape, in VASP (41 atoms): 118 s on 16 vCPUs (Intel Xeon).", "a search of a molecule's shapes, with the learned potential OrbMol-v2 (41 atoms): 108 s on 8 vCPUs (Intel Xeon).", "rev-vdW-DF2 relaxation of a molecule in VASP, 2 runs (41 atoms): 716 to 820 s each on 16 vCPUs (AMD EPYC).", "single points on a molecule, up to r²SCAN+rVV10, in VASP (41 atoms): 484 s on 16 vCPUs (Intel Xeon).", "single points on a molecule, up to PBE0, in VASP (41 atoms): 342 s on 16 vCPUs (AMD EPYC)."]}